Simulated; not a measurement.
{"formula": "SrNi12B6", "space_group": "R-3m", "property": "electric field gradients and quadrupole couplings", "method": {"name": "r²SCAN", "program": "our DFT code", "known_error": "In our tests on 74 crystals, 83 quadrupole couplings of various elements lay typically 10% from the measured ones, and within 25% four times in five, though small ones can be far off."}, "notes": ["The gradients are for atoms at rest. Vzz is the tensor's principal value of largest size. A coupling is the size of eQVzz/h, for the isotope's tabulated quadrupole moment Q (Stone, IAEA, INDC(NDS)-0833, 2021). A site's number counts its element's sites in the structure's order."], "caution": "Some of these results are doubtful; see the notes after them.", "values": {"sites": {"Sr": {"Vzz_1e21_V_per_m2": 0.01}, "Ni1": {"Vzz_1e21_V_per_m2": 2.44, "asymmetry": 0.45, "isotope": "61Ni", "quadrupole_coupling_size_MHz": 9.54, "highest_NQR_line_MHz": 4.93}, "Ni2": {"Vzz_1e21_V_per_m2": -2.86, "asymmetry": 0.91, "isotope": "61Ni", "quadrupole_coupling_size_MHz": 11.2, "highest_NQR_line_MHz": 6.34}, "B": {"Vzz_1e21_V_per_m2": 0.62, "asymmetry": 0.24, "Vzz_axis": "at 79° to its shortest bond (to Ni)", "isotope": "11B", "quadrupole_coupling_size_MHz": 0.608, "highest_NQR_line_MHz": 0.307}}}, "structure": {"cell": {"a": 9.517, "c": 7.368}, "sites": [["Sr", "3a", 0, 0, 0], ["Ni", "18g", 0.368, 0, 0.5], ["Ni", "18h", 0.0911, 0.9089, 0.3705], ["B", "18h", 0.1414, 0.8586, 0.626]], "relaxed_in": "r²SCAN", "starting_structure": "a measured one from the Crystallography Open Database"}, "ground_state": {"method": "r²SCAN", "program": "our DFT code", "energy_above_hull_meV_per_atom": 0, "magnetic_order": "none"}, "notes_on_the_results": {"notes": ["By Löwdin's projections, B's p orbital along the axis of Vzz holds 0.91 electrons, and the two across it 0.95 each on average. These counts move charge from anions to cations, so they compare only between sites with like neighbours, and to about 0.03 electron. In our tests an imbalance of under 0.2 electron followed the gradient poorly.", "The gradient at Ni1 and Ni2 is less sure than the known error says. In our repeats of gradients over 0.3 × 10²¹ V/m² that passed our other checks, our DFT code's and VASP's sizes differed by over a quarter at 17 of 48 sites of Ni and 12 of 44 of Ir, against 4% of all others.", "At Sr, Ni1 and Ni2, a coarser mesh of k-points may change the gradient by up to a quarter, or by 0.04 × 10²¹ V/m² where it is small.", "At Sr the asymmetry comes out as 0.00, and 87Sr's coupling and highest NQR line as 0.092 and 0.015 MHz. Only Vzz is given as a value, and it shows only that the gradient is near zero, since in a metal so small a one may be mostly the k-mesh's noise.", "Where the asymmetry is near 1, Vzz's sign and axis say little."]}, "run_times": {"this_property": ["Our DFT code, r²SCAN single point with electric field gradients, 2 runs (19 atoms): 10 s (8×8×8 k-mesh) and 30 s (11×11×11 k-mesh) on 16 vCPUs (AMD EPYC).", "Our DFT code, r²SCAN single point (19 atoms, 8×8×8 k-mesh): 13 s on 16 vCPUs (AMD EPYC).", "Together these used 14 vCPU-minutes."]}}